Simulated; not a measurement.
{"formula": "Nb3Al2C", "space_group": "P4_132", "property": "lattice thermal conductivity", "of": {"temperature_K": 300}, "method": {"name": "the phonons' Boltzmann equation with three-phonon, four-phonon and isotope scattering but none by electrons, and wave-like tunnelling between branches, on forces from r²SCAN", "program": "The DFT code, phono3py 4.13 and FourPhonon 1.3, with our own scripts for the force constants", "known_error": "In our test on six metals, against the lattice's part in published calculations that have the electrons' scattering, three came within 15% and three were about 2 to 4 times too high, and four carbides and nitrides that we checked for their high values were 4 to 9 times too high."}, "notes": ["The crystal is taken as perfectly ordered, and any mixing of its elements on one kind of site, as in a solid solution, would usually lower the conductivity, and greatly if their masses differ widely.", "The conductivity is a mean over directions, for the perfect lattice as it is at 0 K, whether or not that survives to this temperature.", "The force constants were fitted to the forces in 46 randomly displaced supercells, without the long-range forces of Born charges, which need a gap.", "In r²SCAN the crystal has no gap, or one of under 0.1 eV. Heat that electrons carry, which is most of a good metal's, is left out, and so is their scattering of phonons. In our test, InAs, InSb and black phosphorus, whose calculated gaps are under 0.1 eV, came within 13% of their measured conductivities. Cu, TiC and θ-TaN came within 15% of the lattice's part in published calculations that have that scattering, but W was 4 times as high. Al was about 2 to 3.5 times as high as published even without it.", "The strongest bonds set the cubic forces' share, which says little of a loosely held atom.", "The carriers' medians are weighted by the heat that each mode carries, and that of the free path needn't be the product of the other two. These medians follow whichever modes still carry the heat, so more scattering can raise them.", "Branches are counted from the lowest at each wavevector.", "The phonons' mesh has 343 wavevectors, and a listed mode's share of the heat is that of all its equivalent wavevectors together. The modes nearest Γ also stand for the longer waves that the mesh misses, so their shares, and those of the lowest frequencies, depend on the mesh.", "Tunnelling between branches is in the conductivity, and is left out of the shares of the heat and of the medians. Tunnelling isn't calculated again for any figure in grains, with one isotope or without four-phonon scattering.", "The grains' walls are taken to scatter every phonon.", "The heat capacity and the diffusivity too are the vibrations' alone.", "The supercells' electrons are smeared by 0.2 eV, which weakens any anomaly that comes from the Fermi surface.", "Wavevectors q are in the reciprocal axes of the conventional cell."], "caution": "Some of these results are doubtful; see the notes after them.", "structure": {"cell": {"a": 7.095}, "sites": [["Nb", "12d", 0.125, 0.2055, 0.4555], ["Al", "8c", 0.0707, 0.0707, 0.0707], ["C", "4a", 0.375, 0.375, 0.375]], "relaxed_in": "r²SCAN", "starting_structure": "a calculated one from the Materials Project"}, "values": {"conductivity_W_per_m_K": 14, "isotopically_pure_conductivity_W_per_m_K": 14, "conductivity_in_100_nm_grains_W_per_m_K": 7.5, "lattice_thermal_diffusivity_mm2_per_s": 5.9, "isochoric_heat_capacity_MJ_per_m3_K": 2.33, "heat_carriers": {"median_free_path_nm": 62, "median_speed_km_per_s": 4.0, "median_lifetime_ps": 17, "percent_of_heat_capacity_that_carries_half_the_heat": 0.94}, "frequency_below_which_heat_is_carried_cm-1": {"50%": 91, "90%": 165}, "percent_of_heat_by_frequency_cm-1": {"0 to 50": 26, "50 to 75": 14, "75 to 100": 16, "100 to 125": 22, "125 to 150": 8, "150 to 175": 5, "175 to 200": 2, "200 to 225": 2, "over 225": 5}, "percent_of_heat_by_branch": {"1": 22, "2": 20, "3": 32, "4": 5, "5": 4, "6": 1, "7 to 72": 15}, "modes_that_carry_the_most_heat": [{"branch": 3, "at": "q = (1/7, 0, 0)", "equivalent_wavevectors": 6, "frequency_cm-1": 48, "speed_km_per_s": 7.0, "lifetime_ps": 61, "percent_of_heat": 8.3}, {"branch": 3, "at": "q = (1/7, 1/7, 0)", "equivalent_wavevectors": 12, "frequency_cm-1": 70, "speed_km_per_s": 7.0, "lifetime_ps": 23, "percent_of_heat": 5.3}, {"branch": 3, "at": "q = (2/7, 1/7, 0)", "equivalent_wavevectors": 24, "frequency_cm-1": 104, "speed_km_per_s": 5.7, "lifetime_ps": 20, "percent_of_heat": 4.7}, {"branch": 3, "at": "q = (2/7, 1/7, 1/7)", "equivalent_wavevectors": 24, "frequency_cm-1": 114, "speed_km_per_s": 5.5, "lifetime_ps": 22, "percent_of_heat": 4.5}, {"branch": 1, "at": "q = (1/7, 1/7, 0)", "equivalent_wavevectors": 12, "frequency_cm-1": 39, "speed_km_per_s": 4.0, "lifetime_ps": 53, "percent_of_heat": 4.0}, {"branch": 2, "at": "q = (1/7, 0, 0)", "equivalent_wavevectors": 6, "frequency_cm-1": 31, "speed_km_per_s": 4.4, "lifetime_ps": 69, "percent_of_heat": 3.8}, {"branch": 1, "at": "q = (1/7, 0, 0)", "equivalent_wavevectors": 6, "frequency_cm-1": 30, "speed_km_per_s": 4.5, "lifetime_ps": 65, "percent_of_heat": 3.7}, {"branch": 2, "at": "q = (1/7, 1/7, 0)", "equivalent_wavevectors": 12, "frequency_cm-1": 43, "speed_km_per_s": 4.4, "lifetime_ps": 38, "percent_of_heat": 3.4}], "heat_capacity_weighted_anharmonic_linewidth_percent_of_frequency": 0.31, "cubic_forces_at_classical_thermal_displacements_percent_of_harmonic": 11, "four_phonon_percent_of_heat_carrying_phonons_scattering": 2, "tunnelling_percent_of_conductivity": 1}, "ground_state": {"method": "r²SCAN", "program": "dft", "energy_above_hull_meV_per_atom": 0, "magnetic_order": "none"}, "notes_on_the_results": {"notes": ["Its phonons live so long that scattering by electrons, which is left out, may well dominate. So the conductivity may be several times too high, and fall too fast with temperature.", "The conductivity would be 3% higher without four-phonon scattering, and 1% higher in the relaxation-time approximation.", "Our own correction for the longest sound waves, which phono3py's mesh samples poorly, gives 13% of the conductivity.", "A separate calculation of its harmonic spectrum, by frozen waves, found no imaginary mode at its own wavevectors."]}, "run_times": {"this_property": ["Drawing of randomly displaced supercells: 2 s on 4 vCPUs (Intel Xeon).", "r²SCAN single point, 50 runs: from 25 s (72 atoms, 18 k-points) to 4.3 min (120 atoms, 36 k-points) on 16 vCPUs, summing to 87 min.", "phono3py and FourPhonon, phonon Boltzmann transport with three-phonon scattering and randomly sampled four-phonon processes, after a fit of force constants to given forces (24 atoms, 343 three-phonon q-points): 84 s on 16 vCPUs (Intel Xeon).", "Together these used 24 vCPU-hours."]}}